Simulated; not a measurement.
{"formula": "CoSO4", "space_group": "F-43m", "property": "refractive index and optical absorption", "method": {"name": "r²SCAN+U by independent particles, moved to HSE06's gap, without excitons, local fields, phonons or spin–orbit coupling", "program": "dft", "known_error": "We have no test on magnets, and in our tests on 54 other crystals with direct gaps over 1.2 eV, it missed the refractive index measured below the gap by 3% on average."}, "notes": ["In a magnet one shift for all transitions is crude, and those within an ion's own shell, which colour many such crystals, are missing.", "The onsets share the error of HSE06's gap. In our tests on 44 magnetic insulators of 3d metals, HSE06 missed the measured gap, mostly an edge of absorption, by 0.7 eV on average, and was usually too wide.", "The remaining notes are on the crystal's structure and ground state.", "In our tests on oxides, the gap in r²SCAN with a U missed measured ones by 0.5 eV on average, and was about as often too wide as too narrow.", "r²SCAN+U can choose the wrong magnetic order, or give one to a crystal that really has none."], "caution": "Some of these results are doubtful; see the notes after them.", "values": {"refractive_index_at_long_wavelengths": 1.43, "electronic_permittivity": 2.04, "refractive_index_at_589_nm": 1.44, "abbe_number": 50, "onset_of_direct_absorption_at_1_per_μm_eV": 4.93, "onset_above_band_gap_eV": 0.14, "onset_of_direct_absorption_at_10_per_μm_eV": 5.16, "direct_absorption_at_589_nm_per_μm": 0, "efficiency_of_an_ideal_solar_cell_0.5_μm_thick_by_direct_absorption_percent": 0.0}, "structure": {"cell": {"a": 7.859}, "sites": [["Co", "4a", 0, 0, 0], ["S", "4c", 0.25, 0.25, 0.25], ["O", "16e", 0.1424, 0.1424, 0.1424]], "relaxed_in": "r²SCAN+U (U = 2.3 eV on Co)", "starting_structure": "a calculated one from the Open Quantum Materials Database"}, "ground_state": {"method": "r²SCAN+U", "program": "dft", "energy_above_hull_meV_per_atom": 131, "magnetic_order": "antiferromagnetic"}, "notes_on_the_results": {"notes": ["Every transition is moved up by 1.21 eV, which makes the least direct gap 4.92 eV, as in HSE06. The band gap in HSE06 is 4.79 eV, and without phonons nothing is absorbed between the two.", "The transition across r²SCAN+U's least direct gap is weak: its Kane energy 2|p|²/m is 0.10 eV, as a mean over polarisations. That is summed over the 2 transitions within about 0.03 eV of the lowest. No transition at that point up to 3.0 eV higher has a mean Kane energy of 1 eV.", "Some polarisation reaches 1 per μm at 4.92 eV, and at 5.04 eV all of them do, a spread of 0.12 eV.", "Up to 12 eV, the mean ε₂, smoothed by 0.1 eV, has 5 peaks, of which the lowest in energy and the most prominent are 0.58 at 5.2 eV, 0.66 at 6.2 eV, 0.89 at 8.7 eV and 2.2 at 11.6 eV.", "The order of its spins splits polarisations that the given structure makes alike, so the spread of the onsets is unsure, and the birefringence may owe something to that order.", "The remaining notes are on the crystal's structure and ground state.", "The crystal lies 131 meV per atom above another structure of this formula, one from the Materials Project in space group Cmcm."]}, "run_times": {"this_property": ["HSE06 single point with band energies (12 atoms, 32 k-points, bands at 2 k-points, spin-polarised): 40 s on 16 vCPUs (Intel Xeon).", "r²SCAN+U single point with independent-particle optics (12 atoms, 216 k-points, 104 bands, k·p interpolation between the k-points, spin-polarised): 83 s on 4 vCPUs (AMD EPYC).", "r²SCAN+U single point with independent-particle optics (12 atoms, 216 k-points, 1 k-point for the optics, 35 empty bands, spin-polarised): 2.6 min on 4 vCPUs (Intel Xeon).", "Together these used 27 vCPU-minutes."]}}